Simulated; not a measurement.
{"formula": "Si2(CN2)N2", "space_group": "Aea2", "property": "point defect", "of": {"defect": "Ta on C's site"}, "method": {"name": "DD-RSH-CAM supercell at one k-point, with the atoms relaxed from where r²SCAN left them after a search in PBEsol, and corrected for its size, with r²SCAN's changes of energy in a larger supercell of 168 atoms", "program": "VASP 6.6.1, with our DFT code for the band gap and the permittivities, and pydefect 0.10.1 for the correction", "known_error": "Only four levels of V to Ni in semiconductors were checked, which were 0.5 eV from measured ones on average and up to 1.2; those tests had no larger supercell, no relaxation in the hybrid and no 4d or 5d guest. This method failed a later check on impurities of many sorts, though it would have passed without the cases in Ge. It missed 6 of 24 measured levels, and we allowed at most a fifth. With each missed one put at a band edge, it was off by 19% of the gap on average, and a guess of mid-gap by 28%. That leaves out 82 more, which it hadn't settled or hadn't been run for. Of the 17 in hosts other than Ge it missed 3, and was off by 14%, against that guess's 25%."}, "notes": ["Charges from +2 to −3 were calculated, in a supercell of 84 atoms whose images lie 10.9 Å apart. There, at one mean-value k-point, away from Γ, VASP relaxed 25 defect structures with PBEsol, and then, with r²SCAN, the best at each charge that the defect held. A relaxation stops, often at its first step in the second functional, once it is predicted to gain under 4 meV more in the first or 8 meV in the second, and that gain is counted. One that runs out of steps may have up to 50 meV left. The size correction (after Kumagai and Oba) uses a static permittivity of 4.9 to 8.8 by axis.", "Where Ta has a partly filled d or f shell, its levels are less sure, since its starting structures and spins come from semilocal functionals, and a hybrid too can misplace such a shell.", "Each charge's spin was chosen at a k-point that splits degenerate levels, and in PBEsol unless another came close there, so a higher one may be the true one. Only the nearest neighbours are listed, so longer bonds may be left out.", "Spin–orbit coupling is left out, though it is strong in the 5d shell of Ta, so any level or spin that involves that shell is less sure.", "The remaining notes are on the crystal's structure and ground state.", "The gap in r²SCAN is typically 20 to 30% too narrow, by our tests."], "caution": "Some of these results are doubtful; see the notes after them.", "values": {"host_band_gap_eV": 7.46, "stable_charges": [1, 0, -1, -3], "further_charges_may_be_stable": true, "transition_levels": [{"charges": "+1/0", "above_valence_band_eV": 4.23, "below_conduction_band_eV": 3.23}, {"charges": "0/-1", "above_valence_band_eV": 4.28, "below_conduction_band_eV": 3.18}, {"charges": "-1/-3", "above_valence_band_eV": 5.32, "below_conduction_band_eV": 2.14}], "capture_of_a_carrier": {"charge_before": 0, "captures": "hole", "zero_phonon_line_eV": 4.23, "relaxation_energy_eV": 2.07, "mean_phonon_energy_meV": 98, "huang_rhys_factor": 21.1, "classical_barrier_to_nonradiative_capture_eV": 0.57, "emission_peak_if_radiative_eV": 2.16, "emission_width_at_300_K_eV": 1.08}}, "structure": {"cell": {"a": 5.469, "b": 13.925, "c": 4.85}, "sites": [["Si", "8b", 0.0971, 0.2023, 0], ["C", "4a", 0, 0, 0.0489], ["N", "8b", 0.0286, 0.0856, 0.0551], ["N", "8b", 0.1257, 0.2281, 0.6543]], "relaxed_in": "r²SCAN", "starting_structure": "a calculated one from the Materials Project"}, "ground_state": {"method": "r²SCAN", "program": "our DFT code", "energy_above_hull_meV_per_atom": 85, "magnetic_order": "none"}, "notes_on_the_results": {"notes": ["VASP then relaxed the perfect cell and six of the defect's structures in DD-RSH-CAM, on the same lattice. The perfect cell's atoms moved by up to 0.06 Å, which gained 0.23 eV, and the defect's structures were given the same moves beforehand. The valence-band top is the perfect cell's highest level, moved by r²SCAN's step from its k-point to the true top. The gap of 7.46 eV is DD-RSH-CAM's by our DFT code on r²SCAN's structure, plus the 0.02 eV by which relaxing widened it at the cell's k-point. DD-RSH-CAM's share of exact exchange falls from 100% at short range to 30% at long range, which is the inverse of the crystal's electronic permittivity, and is half way between at 0.4 Å.", "A charge of +2 isn't counted, since in r²SCAN the last carrier at +2 lies on the host, and is repelled by the defect.", "With r²SCAN, VASP also relaxed the states that are stable or nearly so in a larger supercell, of 168 atoms whose images lie 13.9 Å apart, and corrected them likewise. That changed their energies by −0.11 eV at +2, −0.18 eV at +1, −0.16 eV at 0, −0.01 eV at −1, −0.04 eV at −2 and −0.09 eV at −3. DD-RSH-CAM wasn't run in that cell, and its energies at those charges are given the same changes. A still larger cell might move a level by up to as much again, either way.", "As the Fermi level rises through the gap, the defect's charge seems to go from +2 to +1, then 0, then −1, then −3. (+2/+1) isn't settled, and came out 1.02 eV above the valence-band top and 6.44 eV below the conduction-band bottom. (+1/0) lies 4.23 eV above the valence-band top and 3.23 eV below the conduction-band bottom. (0/−1) lies 4.28 eV above the valence-band top and 3.18 eV below the conduction-band bottom. (−1/−3) lies 5.32 eV above the valence-band top and 2.14 eV below the conduction-band bottom. It takes more than one electron at once (negative U), and there the charge −2 lies 0.21 eV higher.", "Counting from the valence-band top, the study from r²SCAN's energies, in HSE06's gap of 5.8 eV, has (+2/+1) at 0.14 eV; (+1/0) at 3.16 eV; (0/−1) at 3.48 eV; (−1/−3) at 4.32 eV. That puts (+2/+1) 5.63 eV, (+1/0) 2.61 eV, (0/−1) 2.30 eV and (−1/−3) 1.46 eV below HSE06's conduction-band bottom. Not all of that study's levels are settled.", "At a charge of +1, it has 2 N at 1.77 to 1.81 Å, where C had 2 N at 1.19 Å, and lies 1.2 Å off the site, and 2 N atoms have moved 0.6 to 0.7 Å towards the defect's site. At a charge of 0, with one unpaired electron and 58% of the atoms' spin on one N and one C, it has 2 N at 1.81 Å, where C had 2 N at 1.19 Å, and lies 1.2 Å off the site, and 2 N atoms have moved 0.7 Å towards the defect's site. At a charge of +2, with one unpaired electron and 56% of the atoms' spin on one N, it has 2 N at 1.72 to 1.91 Å, where C had 2 N at 1.19 Å, and lies 1.3 Å off the site, and 2 N atoms have moved 0.6 to 0.7 Å towards the defect's site. At a charge of −1, it has 2 N at 1.78 to 1.82 Å and 1 C at 2.12 Å, where C had 2 N at 1.19 Å, and lies 1.4 Å off the site. At a charge of −3, it has 2 N at 1.81 Å, where C had 2 N at 1.19 Å, and lies 1.3 Å off the site.", "The defect's own relaxation in DD-RSH-CAM gained 0.21 eV at +2, 0.17 eV at +1, 0.16 eV at 0, 0.17 eV at −1, 0.30 eV at −2 and 0.13 eV at −3.", "At a charge of 0 the defect can capture a hole from the valence-band top, which frees 4.23 eV. The atoms then move, by 2.2 amu^½ Å in mass-weighted distance, and give 2.07 eV to phonons, so the emission peaks at 2.16 eV. Of that relaxation, 0.24 eV is the correction for the cell's size, mostly for the ions' polarisation beyond it. The motion and its forces are only those within the cell. By the forces that set off that motion, the phonons' mean energy is 98 meV, and so the Huang–Rhys factor is 21. That makes the band 1.06 eV wide at half its height in the cold, and 1.08 eV at 300 K. The two states' parabolas cross 0.57 eV up, which is the classical barrier to capture without light. Any error in DD-RSH-CAM's gap passes into these energies. Stiff modes rule the phonons' mean energy, so the Huang–Rhys factor is a lower bound. This isn't the light of a transition within Ta's own d or f shells, which wasn't calculated. This hybrid's light wasn't checked against measurement.", "The charge 0 is stable by only 0.02 eV, which is within this method's error, so it may not be stable at all. In the study in r²SCAN, the last electron at a charge of −3 is bound hardly more deeply, if at all, than one that traps itself in the perfect crystal, which gains 1.38 eV with its self-interaction avoided. So it may belong or pass to the host, and that charge may not be stable.", "The functionals r²SCAN, HSE06 and DD-RSH-CAM agree that this defect can turn positive (a donor level) or negative (an acceptor level), and that it is stable at a charge of +1, 0, −1 and −3. A level counts here however deep it is, and needn't dope the crystal. Further charges may be stable in r²SCAN and DD-RSH-CAM. Of the levels that can be compared, (−1/−3) differs most: r²SCAN, HSE06 and DD-RSH-CAM put it 75%, 75% and 71% of the way up their gaps, and differ by 4% of the gap. These results aren't independent: each hybrid starts from r²SCAN's structures and spins and tries no other charge, and r²SCAN takes HSE06's band edges.", "Across a series of dopants on C's site in this crystal, r²SCAN, HSE06 and DD-RSH-CAM only partly agree on the trend of the levels that all three give as values. Among 9 dopants, 21 pairs of those levels have the same charges and lie at least 5% of the gap apart in some functional, and all three put 16 of these pairs in the same order. That leaves out any level that one of them doesn't settle, on which they may agree less. On whether a dopant can turn positive, negative, both or neither anywhere in the gap, they agree for 4 of the 6 whose stable charges all three give."]}, "run_times": {"this_property": ["Our DFT code, r²SCAN DFPT permittivity and Born charges with their ground state (14 atoms, 75 k-points, further k-points of its own for the field's response): 8 s on 16 vCPUs (AMD EPYC).", "Our DFT code, RPA@r²SCAN dielectric matrix at one q-point with its ground state (14 atoms, 6 k-points, 770 empty bands, 150 eV screening cutoff): 28 s on 16 vCPUs (AMD EPYC).", "Our DFT code, DD-RSH-CAM single point (14 atoms, 36 k-points): 24 s on 16 vCPUs (AMD EPYC).", "Our DFT code, DD-RSH-CAM's screened stand-in single point with band energies (14 atoms, 36 k-points, bands at 5 k-points): 42 s on 16 vCPUs (AMD EPYC).", "Our DFT code, r²SCAN single point (14 atoms, 75 k-points): 8 s on 4 vCPUs (AMD EPYC).", "Our DFT code, HSE06 single point with band energies (14 atoms, 36 k-points, bands at 5 k-points): 26 s on 16 vCPUs (AMD EPYC).", "Our DFT code, r²SCAN single point with band energies (14 atoms, 144 k-points, bands at 4 k-points): 12 s on 4 vCPUs (AMD EPYC).", "Our DFT code, r²SCAN DFPT Γ-point phonons, permittivity and Born charges with their ground state (14 atoms, 75 k-points, further k-points of its own for the field's response): 12 s on 16 vCPUs (AMD EPYC).", "pydefect, finite-size charge corrections, 37 runs: 2 to 3 s each on 4 vCPUs, summing to 90 s.", "Its runs, timed or not, include those on the perfect crystal, and the semilocal search for the defect's structures."]}}